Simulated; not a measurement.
{"formula": "Cs2SnBr2Cl2", "space_group": "I4/mmm", "property": "Mössbauer parameters", "of": {"nucleus": "119Sn"}, "method": {"name": "r²SCAN+rVV10", "program": "dft", "known_error": "In our tests its isomer shifts missed 27 measured ones by 0.12 mm/s on average, and its splittings were typically a quarter off, and too large for tin(II)."}, "notes": ["The parameters are for atoms at rest. Velocities are for the γ ray of 23.87 keV. The splitting has the sign of eQVzz, for the excited level's tabulated quadrupole moment Q of −132 mb (Stone, IAEA, INDC(NDS)-0833, 2021).", "The isomer shift is against CaSnO₃ or SnO₂, from the density at the nucleus by a straight line that is fitted to the measured shifts of 27 sites. How well it ranks similar crystals hasn't been tested.", "Spin–orbit coupling is left out, which can move the gradients at and beside Sn. In our tests it moved some heavy elements' by next to nothing, and Bi's in Bi₂Se₃ by over half.", "The remaining notes are on the crystal's structure and ground state.", "The gap of a halide in r²SCAN+rVV10 is typically 25 to 35% too narrow, by our tests.", "With spin–orbit coupling a gap in r²SCAN+rVV10 is usually too narrow, so it needn't be nearer the real one than the gap without."], "values": {"sites": {"Sn": {"isomer_shift_mm_per_s": 4.21, "quadrupole_splitting_mm_per_s": 0.14, "Vzz_1e21_V_per_m2": -1.72, "asymmetry": 0, "Vzz_axis": "along c (towards a neighbouring Br)"}}}, "structure": {"cell": {"a": 5.502, "c": 17.894}, "sites": [["Cs", "4e", 0, 0, 0.3637], ["Sn", "2a", 0, 0, 0], ["Br", "4e", 0, 0, 0.165], ["Cl", "4c", 0, 0.5, 0]], "relaxed_in": "r²SCAN+rVV10", "starting_structure": "a calculated one, made by putting other elements into a structure from the Materials Project or the Crystallography Open Database and relaxing it with the learned potential PET-OMat"}, "ground_state": {"method": "r²SCAN+rVV10", "program": "dft", "energy_above_hull_meV_per_atom": 7, "magnetic_order": "none"}, "notes_on_the_results": {"notes": ["By Löwdin's projections, Sn's valence shell holds 1.90 s and 1.44 p electrons, of which the p orbital along the axis of Vzz holds 0.51 electrons, and the two across it 0.47 each on average. These counts move charge from anions to cations, so they compare only between sites with like neighbours, and to about 0.03 electron. In our tests an imbalance of under 0.2 electron followed the gradient poorly. In a few test crystals an s electron was worth about +3.6 mm/s of shift, and a p electron −0.4."]}, "run_times": {"this_property": ["r²SCAN+rVV10 single point with electric field gradients (7 atoms, 147 k-points): 6 s on 4 vCPUs (AMD EPYC).", "r²SCAN+rVV10 single point (7 atoms, 147 k-points): 8 s on 4 vCPUs (AMD EPYC).", "Together these used 56 vCPU-seconds."]}}